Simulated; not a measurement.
{"formula": "PbB4O7", "space_group": "Pmn2_1", "property": "formation and cohesive energy", "units": {"formation energy": "eV per atom", "cohesive energy": "eV per atom"}, "notes": ["The measured volume is a single paper's, mostly at room temperature, and other papers' can differ from it by 1 or 2%.", "These energies are for 0 K, without zero-point motion, and without spin–orbit coupling unless their method names it.", "The starting structure is a measured one from the Crystallography Open Database, with 24 atoms in the primitive cell.", "A method without structure_from relaxed the crystal itself. Its time sums all of its runs on this crystal, with any search of magnetic orders. A method with structure_from starts from that ground state, whose runs its time leaves out, and so does one with relaxed_again_from, which then relaxes the crystal by its own method. Runs on elements and free atoms, which many crystals share, are mostly left out too. Machines differ, so like runs' times can differ severalfold. K-points are counted before symmetry."], "calculated": {"learned potentials": [{"method": "MACE-MPA-0 (a learned potential that was trained on PBE), at its own relaxed structure and not DFT's", "program": "UPET 0.3.1; MACE 0.3.16; ASE 3.30", "values": {"formation energy": -2.2}, "vCPU_hours": 0.48, "longest_run": "The learned potentials MACE-MPA-0, PET-MAD, PET-OMat and PET-OMATPES, relaxation in each (37 atoms): 58 s on 4 vCPUs (Intel Xeon)", "time_is_shared_with": ["PET-MAD", "PET-OMATPES", "PET-OMat"]}, {"method": "PET-MAD (a learned potential that was trained on r²SCAN), at its own relaxed structure and not DFT's", "program": "UPET 0.3.1; MACE 0.3.16; ASE 3.30", "values": {"formation energy": -2.439}, "vCPU_hours": 0.48, "longest_run": "The learned potentials MACE-MPA-0, PET-MAD, PET-OMat and PET-OMATPES, relaxation in each (37 atoms): 58 s on 4 vCPUs (Intel Xeon)", "time_is_shared_with": ["PET-OMATPES", "PET-OMat", "MACE-MPA-0"]}, {"method": "PET-OMat (a learned potential that was trained on PBE), at its own relaxed structure and not DFT's", "program": "UPET 0.3.1; MACE 0.3.16; ASE 3.30", "values": {"formation energy": -2.239}, "vCPU_hours": 0.48, "longest_run": "The learned potentials MACE-MPA-0, PET-MAD, PET-OMat and PET-OMATPES, relaxation in each (37 atoms): 58 s on 4 vCPUs (Intel Xeon)", "time_is_shared_with": ["PET-MAD", "PET-OMATPES", "MACE-MPA-0"]}, {"method": "PET-OMATPES (a learned potential that was trained on r²SCAN), at its own relaxed structure and not DFT's", "program": "UPET 0.3.1; MACE 0.3.16; ASE 3.30", "values": {"formation energy": -2.42}, "vCPU_hours": 0.48, "longest_run": "The learned potentials MACE-MPA-0, PET-MAD, PET-OMat and PET-OMATPES, relaxation in each (37 atoms): 58 s on 4 vCPUs (Intel Xeon)", "time_is_shared_with": ["PET-MAD", "PET-OMat", "MACE-MPA-0"]}], "the local density approximation": [{"method": "LDA", "program": "our DFT code", "notes": ["Its PAW files were made for PBE, and in tests two programs' LDA formation energies typically differed by 0.01 eV per atom, and by 0.02 in oxides."], "values": {"formation energy": -2.601}, "volume_above_measured_percent": -3.4, "vCPU_hours": 0.21, "longest_run": "Our DFT code, LDA single point (24 atoms, 196 k-points): 56 s on 4 vCPUs (Intel Xeon)"}], "GGAs": [{"method": "BLYP", "program": "our DFT code", "values": {"formation energy": -2.283}, "volume_above_measured_percent": 5.8, "vCPU_hours": 0.26, "longest_run": "Our DFT code, BLYP single point (24 atoms, 60 k-points, spin-polarised): 44 s on 4 vCPUs (Intel Xeon)"}, {"method": "PBE", "program": "VASP 6.6.1", "values": {"formation energy": -2.219}, "volume_above_measured_percent": 2.8}, {"method": "PBE", "program": "our DFT code", "values": {"formation energy": -2.223}, "volume_above_measured_percent": 2.8, "vCPU_hours": 0.26, "longest_run": "Our DFT code, PBE single point (24 atoms, 192 k-points): 69 s on 4 vCPUs (Intel Xeon)"}, {"method": "PBEsol", "program": "our DFT code", "values": {"formation energy": -2.336}, "volume_above_measured_percent": -0.5, "vCPU_hours": 0.2, "longest_run": "Our DFT code, PBEsol single point (24 atoms, 60 k-points, spin-polarised): 47 s on 4 vCPUs (Intel Xeon)"}, {"method": "PBEsol", "program": "VASP 6.6.1", "values": {"formation energy": -2.334}, "volume_above_measured_percent": -0.4}, {"method": "revPBE", "program": "our DFT code", "values": {"formation energy": -2.07}, "volume_above_measured_percent": 5.0, "vCPU_hours": 0.29, "longest_run": "Our DFT code, revPBE single point (24 atoms, 192 k-points): 46 s on 4 vCPUs (AMD EPYC)"}, {"method": "RPBE", "program": "our DFT code", "values": {"formation energy": -2.055}, "volume_above_measured_percent": 5.8, "vCPU_hours": 0.2, "longest_run": "Our DFT code, RPBE single point (24 atoms, 60 k-points, spin-polarised): 46 s on 4 vCPUs (Intel Xeon)"}], "GGAs with dispersion forces": [{"method": "BEEF-vdW", "program": "VASP 6.6.1", "values": {"formation energy": -2.205}, "volume_above_measured_percent": 3.1}, {"method": "optB86b-vdW", "program": "VASP 6.6.1", "values": {"formation energy": -2.391}, "volume_above_measured_percent": 0.6}, {"method": "optB88-vdW", "program": "VASP 6.6.1", "values": {"formation energy": -2.448}, "volume_above_measured_percent": 1.3}, {"method": "PBE+D3", "program": "our DFT code", "values": {"formation energy": -2.281}, "volume_above_measured_percent": 0.7, "vCPU_hours": 0.18, "longest_run": "Our DFT code, PBE+D3 single point (24 atoms, 60 k-points, spin-polarised): 44 s on 4 vCPUs (Intel Xeon)"}, {"method": "rev-vdW-DF2", "program": "VASP 6.6.1", "values": {"formation energy": -2.382}, "volume_above_measured_percent": 0.7}, {"method": "revPBE+D3", "program": "our DFT code", "values": {"formation energy": -2.189}, "volume_above_measured_percent": 0.8, "vCPU_hours": 0.2, "longest_run": "Our DFT code, revPBE+D3 single point (24 atoms, 60 k-points, spin-polarised): 44 s on 4 vCPUs (Intel Xeon)"}, {"method": "rVV10", "program": "VASP 6.6.1", "values": {"formation energy": -2.363}, "volume_above_measured_percent": 2.8}, {"method": "vdW-DF-cx", "program": "VASP 6.6.1", "values": {"formation energy": -2.352}, "volume_above_measured_percent": -0.1}, {"method": "vdW-DF2", "program": "VASP 6.6.1", "values": {"formation energy": -2.396}, "volume_above_measured_percent": 6.2}, {"method": "vdW-DF3-opt2", "program": "VASP 6.6.1", "values": {"formation energy": -2.415}, "volume_above_measured_percent": 0.2}, {"method": "BEEF-vdW, with its ensemble's spread", "program": "VASP 6.6.1", "relaxed_again_from": "r²SCAN", "uncertainty_of_the_calculation": {"formation energy": 0.21}, "values": {"formation energy": -2.205}}], "meta-GGAs": [{"method": "LAK", "program": "VASP 6.6.1", "values": {"formation energy": -2.387}, "volume_above_measured_percent": 2.0}, {"method": "MS2", "program": "VASP 6.6.1", "values": {"formation energy": -2.283}, "volume_above_measured_percent": -1.0}, {"method": "revTPSS", "program": "VASP 6.6.1", "notes": ["In our tests this functional took one or more elements, which it isn't run on, to energies that seem too low by over 0.1 eV per atom. A compound could do the same."], "values": {"formation energy": -2.245}, "volume_above_measured_percent": 0.3}, {"method": "r²SCAN", "program": "our DFT code", "values": {"formation energy": -2.424, "cohesive energy": 6.38}, "volume_above_measured_percent": -0.2, "vCPU_hours": 0.18, "longest_run": "Our DFT code, r²SCAN single point (24 atoms, 196 k-points): 30 s on 4 vCPUs (AMD EPYC)"}, {"method": "r²SCAN", "program": "VASP 6.6.1", "values": {"formation energy": -2.409, "cohesive energy": 6.33}, "volume_above_measured_percent": -0.1}, {"method": "r²SCAN", "program": "ABINIT 10.8.3", "notes": ["With this program's PAW files, the formation energies of some oxides, nitrides and fluorides lay 0.04 to 0.07 eV per atom from another program's in tests."], "values": {"formation energy": -2.417}, "volume_above_measured_percent": 0.0}, {"method": "r²SCAN+D3", "program": "our DFT code", "values": {"formation energy": -2.452}, "volume_above_measured_percent": -1.1, "vCPU_hours": 0.24, "longest_run": "Our DFT code, r²SCAN+D3 single point (24 atoms, 60 k-points, spin-polarised): 49 s on 4 vCPUs (Intel Xeon)"}, {"method": "r²SCAN+D4", "program": "our DFT code", "values": {"formation energy": -2.463}, "volume_above_measured_percent": -1.0, "vCPU_hours": 0.28, "longest_run": "Our DFT code, r²SCAN+D4 single point (24 atoms, 60 k-points, spin-polarised): 49 s on 4 vCPUs (Intel Xeon)"}, {"method": "r²SCAN+rVV10", "program": "our DFT code", "values": {"formation energy": -2.48, "cohesive energy": 6.5}, "volume_above_measured_percent": -1.2, "vCPU_hours": 0.25, "longest_run": "Our DFT code, r²SCAN+rVV10 single point with band energies (24 atoms, 60 k-points, bands at 87 k-points): 77 s on 4 vCPUs (AMD EPYC 7R43)"}, {"method": "SCAN", "program": "VASP 6.6.1", "values": {"formation energy": -2.427}, "volume_above_measured_percent": -0.8}, {"method": "r²SCAN+rVV10, corrected for spin–orbit coupling", "program": "our DFT code", "structure_from": "r²SCAN+rVV10", "spin_orbit_shift_from": {"formation energy": "r²SCAN+rVV10+SOC in our DFT code", "cohesive energy": "r²SCAN+rVV10+SOC in our DFT code"}, "values": {"formation energy": -2.45}, "vCPU_hours": 0.076, "H100_GPU_hours": 0.00091, "longest_run": "Our DFT code, r²SCAN+rVV10+SOC single point with band energies (24 atoms, 32 k-points, with a search for the band edges over many further k-points): 17 s on 16 vCPUs (Intel Xeon)"}, {"method": "r²SCAN, corrected for spin–orbit coupling", "program": "our DFT code", "structure_from": "r²SCAN", "spin_orbit_shift_from": {"formation energy": "r²SCAN+SOC in our DFT code", "cohesive energy": "r²SCAN+SOC in our DFT code"}, "values": {"formation energy": -2.394}, "vCPU_hours": 0.16, "longest_run": "Our DFT code, r²SCAN+SOC single point with band energies (24 atoms, 32 k-points, with a search for the band edges over many further k-points): 19 s on 16 vCPUs (AMD EPYC)"}], "hybrid functionals": [{"method": "B3LYP", "program": "our DFT code", "values": {"formation energy": -2.409}, "volume_above_measured_percent": 2.4, "vCPU_hours": 0.7, "longest_run": "Our DFT code, r²SCAN single point (24 atoms, 196 k-points): 58 s on 4 vCPUs (Intel Xeon)"}, {"method": "HSE06", "program": "our DFT code", "values": {"formation energy": -2.325}, "volume_above_measured_percent": -0.3, "vCPU_hours": 0.74, "longest_run": "Our DFT code, r²SCAN single point (24 atoms, 196 k-points): 66 s on 4 vCPUs (Intel Xeon)"}, {"method": "HSE06", "program": "VASP 6.6.1", "values": {"formation energy": -2.328}, "volume_above_measured_percent": -0.4}, {"method": "HSE06+D3", "program": "our DFT code", "values": {"formation energy": -2.374}, "volume_above_measured_percent": -2.2, "vCPU_hours": 0.7, "longest_run": "Our DFT code, HSE06+D3 relaxation (24 atoms, 18 k-points, 6 steps): 55 s on 16 vCPUs (AMD EPYC)"}, {"method": "HSEsol", "program": "our DFT code", "values": {"formation energy": -2.423}, "volume_above_measured_percent": -2.5, "vCPU_hours": 1.9, "longest_run": "Our DFT code, HSEsol relaxation (24 atoms, 18 k-points, 5 steps): 5.4 min on 16 vCPUs (AMD EPYC)"}, {"method": "PBE0", "program": "our DFT code", "values": {"formation energy": -2.331}, "volume_above_measured_percent": -0.3, "vCPU_hours": 0.76, "longest_run": "Our DFT code, PBE0 single point with band energies (24 atoms, 36 k-points, bands at 3 k-points): 74 s on 16 vCPUs (AMD EPYC)"}, {"method": "r²SCAN0", "program": "our DFT code", "values": {"formation energy": -2.471}, "volume_above_measured_percent": -1.9, "vCPU_hours": 0.64, "longest_run": "Our DFT code, r²SCAN single point (24 atoms, 196 k-points): 69 s on 4 vCPUs (Intel Xeon)"}, {"method": "r²SCANh", "program": "our DFT code", "values": {"formation energy": -2.443}, "volume_above_measured_percent": -0.8, "vCPU_hours": 0.65, "longest_run": "Our DFT code, r²SCANh relaxation (24 atoms, 18 k-points, 5 steps): 59 s on 16 vCPUs (AMD EPYC)"}, {"method": "HSE06, corrected for spin–orbit coupling", "program": "our DFT code", "structure_from": "HSE06", "spin_orbit_shift_from": {"formation energy": "r²SCAN+SOC in our DFT code"}, "values": {"formation energy": -2.296}, "vCPU_hours": 0.81, "longest_run": "Our DFT code, HSE06+SOC single point with band energies (24 atoms, 18 k-points, bands at 1 k-point): 2.4 min on 16 vCPUs (Intel Xeon)"}], "the RPA": [{"method": "RPA", "program": "VASP 6.6.1", "structure_from": "r²SCAN", "uncertainty_of_the_calculation": {"formation energy": 0.03, "cohesive energy": 0.05}, "notes": ["The RPA's orbitals, r²SCAN's and not PBEsol's, were chosen here partly because they matched measured energies and volumes slightly better, in tests that may have included this crystal."], "values": {"formation energy": -2.47, "cohesive energy": 6.01}}], "quantum Monte Carlo and coupled clusters": [{"method": "diffusion Monte Carlo", "program": "QMCPACK 4.4.0; Quantum ESPRESSO 7.5", "structure_from": "r²SCAN", "uncertainty_of_the_calculation": {"cohesive energy": 0.08}, "notes": ["In our tests, compounds of Ga, Ge, In, Sn, Pb and Bi, whose pseudopotentials have the outer d shell in the core, were bound from 0.5 eV too strongly to 1.2 too weakly for each such atom, so the cohesive energy of PbB₄O₇ may be off by up to 0.10 eV per atom, beyond its error.", "Spin–orbit coupling, which is left out, lowers the free atoms by about 0.12 eV per atom, by measured or calculated levels, so the cohesive energy of PbB₄O₇ is too high by up to about that much, here and in a functional alike."], "values": {"cohesive energy": 6.4}}]}, "without_a_value": [{"methods": ["AM05 in VASP"], "why": "It ran, and gave no value of this that we count. Its report says: Elemental O couldn't be calculated in AM05, so there is no formation energy."}, {"methods": ["r²SCAN-L in VASP"], "why": "Our set-up doesn't run it."}, {"methods": ["OFR2 in VASP"], "why": "Our set-up doesn't run it."}, {"methods": ["AFQMC on cohesion, on r²SCAN in our DFT code"], "why": "Our set-up doesn't run it: Its cell has over 96 electrons to be walked, which is too many for the memory that a run is given here, in the larger basis that a cohesive energy needs."}]}